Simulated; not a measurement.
{"formula": "Li4HI5", "space_group": "Cm", "property": "relaxed structure and formation energy", "method": {"name": "r²SCAN+rVV10", "program": "our DFT code", "known_error": "On layered crystals in our tests, it missed measured formation enthalpies by 0.08 eV per atom and volumes by 1.9% on average. Its competing phases and elements may have used any of our builds. Put on one zero, their energies agreed within 0.13 meV per atom in nine of ten, but about one magnetic run in fifty ended in another state."}, "notes": ["A learned potential took the relaxation's first steps, and DFT finished it. No distortion of lower symmetry was looked for, except any that an order of spins or orbitals brings, so the crystal may be unstable against one.", "The values with spin–orbit coupling rest on a further run, with no atom moved. All the others leave it out. In our tests on six compounds, our DFT code and VASP differed by 0.01 eV per atom on average in the coupling's effect on the formation energy.", "The hull is built from a list of measured and predicted phases of these elements, in the same method. Most of those were relaxed by a learned potential and then loosely by DFT, which in a few left the potential's cell as it was.", "A label such as Li1 counts that element's sites, in the structure's order.", "The formation energy is relative to bcc Li, H₂ molecules and solid I₂.", "Our list of phases has no other structure of this formula, so none was compared.", "The gap of a halide in r²SCAN+rVV10 is typically 25 to 35% too narrow, by our tests.", "With spin–orbit coupling a gap in r²SCAN+rVV10 is usually too narrow, so it needn't be nearer the real one than the gap without."], "structure": {"cell": {"a": 7.789, "b": 4.542, "c": 17.655, "beta": 93.33}, "sites": [["Li", "2a", 0, 0, 0], ["Li", "2a", 0.0601, 0, 0.4125], ["Li", "2a", 0.3627, 0, 0.2056], ["Li", "2a", 0.6391, 0, 0.7953], ["H", "2a", 0.8151, 0, 0.5261], ["I", "2a", 0.0026, 0, 0.5723], ["I", "2a", 0.022, 0, 0.1603], ["I", "2a", 0.2976, 0, 0.7473], ["I", "2a", 0.387, 0, 0.3656], ["I", "2a", 0.6592, 0, 0.955]], "relaxed_in": "r²SCAN+rVV10", "before_relaxation": {"source": "a calculated one from the Alexandria database", "space_group": "Cm", "cell": {"a": 7.93, "b": 4.598, "c": 18.042, "beta": 93.44}, "sites": [["Li", "2a", 0, 0, 0], ["Li", "2a", 0.0675, 0, 0.4082], ["Li", "2a", 0.3648, 0, 0.204], ["Li", "2a", 0.6419, 0, 0.7968], ["H", "2a", 0.8366, 0, 0.5236], ["I", "2a", 0.0229, 0, 0.5687], ["I", "2a", 0.0247, 0, 0.1596], ["I", "2a", 0.3012, 0, 0.7481], ["I", "2a", 0.3931, 0, 0.3631], ["I", "2a", 0.6602, 0, 0.9557]]}}, "values": {"formation_energy_eV_per_atom": -1.056, "energy_above_hull_meV_per_atom": 36, "cohesive_energy_eV_per_atom": 2.67, "band_gap_eV": 3.36, "gap_is_direct": false, "least_direct_gap_eV": 3.41, "density_g_per_cm3": 3.53, "volume_Å3_per_atom": 31.18, "magnetic_order": "none", "formation_energy_with_spin_orbit_eV_per_atom": -1.042, "band_gap_with_spin_orbit_eV": 3.06, "least_direct_gap_with_spin_orbit_eV": 3.12, "dimensions_of_bonding": 2, "is_polar": true, "nearest_neighbours_Å": {"H–I": 1.63, "Li–I": 2.72}, "neighbours": {"Li1, Li2, Li3 and Li4": "4 I at 2.72 to 2.88 Å [LiI₄ tetrahedron, angles 101 to 120°]", "H": "1 I at 1.63 Å, facing 2 I at 3.46 Å (I–H···I 120°, beyond van der Waals contact)", "I1": "1 H at 1.63 Å and 1 Li at 2.88 Å", "I2, I4 and I5": "4 Li at 2.72 to 2.82 Å", "I3": "3 Li (2 at 2.74 and 1 at 2.75 Å)"}, "lowest_mixture_of_other_formulas": [{"formula": "LiI", "space_group": "Fm-3m", "share_of_atoms": 0.8, "formation_energy_eV_per_atom": -1.365, "structure_is_from": "the Materials Project"}, {"formula": "H2", "space_group": "I4/mmm", "share_of_atoms": 0.1, "formation_energy_eV_per_atom": -0.004, "structure_is_from": "the Materials Project"}, {"formula": "I2", "share_of_atoms": 0.1}], "energy_above_that_mixture_meV_per_atom": 36}, "notes_on_the_results": {"notes": ["Through their 4 I, Li1 and Li3 each share corners with 12 Li (Li–I–Li 107 to 113°). Through their 4 I, Li2 and Li4 each share corners with 9 Li (Li–I–Li 107 to 112°).", "The strongest bonds, judged by their lengths, form layers, and the shortest contact between those is I–I at 3.74 Å.", "No moments survive from a start with parallel spins.", "The band gap is indirect, from Γ to the zone-boundary point k = (1, 0, 0). The least direct gap lies at Γ. Here k is in the reciprocal axes of the conventional cell."]}, "run_times": {"relaxation_and_ground_state": ["The learned potential PET-MAD, first guess at the structure, which DFT may not use (10 atoms): 17 s on 4 vCPUs (AMD EPYC).", "Our DFT code, r²SCAN+rVV10 single point, 2 runs (10 atoms): 16 s (21 k-points) and 31 s (32 k-points, spin-polarised) on 4 vCPUs (Intel Xeon).", "Our DFT code, r²SCAN+rVV10 relaxation, 2 runs (10 atoms): 8 s (128 k-points, 2 steps) and 21 s (32 k-points, 9 steps) on 16 vCPUs.", "Our DFT code, r²SCAN+rVV10 single point with band energies (10 atoms, 32 k-points, bands at 69 k-points): 11 s on 16 vCPUs (Intel Xeon).", "Our DFT code, r²SCAN+rVV10 single point with band energies (10 atoms, 32 k-points, bands at 10 k-points): 13 s on 4 vCPUs (Intel Xeon).", "Our DFT code, r²SCAN+rVV10+SOC single point with band energies, 2 runs (10 atoms, 21 k-points): 10 s (bands at 10 k-points) and 17 s (with a search for the band edges over many further k-points) on 16 vCPUs.", "Together these used 23 vCPU-minutes."]}}